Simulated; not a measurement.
{"formula": "V6FeCo", "space_group": "Pm-3", "property": "Bader charges", "method": {"name": "r²SCAN, with Bader's analysis of the density", "program": "our DFT code", "known_error": "In our tests on over 100 crystals, our DFT code's and VASP's mean charges of an element differed by 0.01 e in the median, and by about 0.3 e at most, in perchlorates, where our DFT code's match a calculation with all the electrons."}, "notes": ["A Bader charge is not an oxidation state: in a salt it's usually smaller, and in an alloy it also counts how the atoms share the space.", "Our own script averages the atoms' charges, and gives any maximum of the density on a bond between two like atoms of a non-metal or metalloid to those atoms.", "Electrons between the atoms, as in an electride, count as an atom's unless the density has a maximum there.", "The remaining notes are on the crystal's structure and ground state.", "r²SCAN puts the magnetic metals Cr, Fe and Co too low in energy beside many of their compounds, so one that has been made can seem unstable, most of all where that element is among its competing phases.", "r²SCAN can give a metal moments that are too large, or that the real one lacks, and can choose the wrong order."], "structure": {"cell": {"a": 4.626}, "sites": [["V", "6f", 0.2496, 0, 0.5], ["Fe", "1a", 0, 0, 0], ["Co", "1b", 0.5, 0.5, 0.5]], "relaxed_in": "r²SCAN", "starting_structure": "a calculated one from the Open Quantum Materials Database"}, "values": {"mean_charges_e": {"V": 0.51, "Fe": -1.47, "Co": -1.61}, "mean_basin_volumes_Å3": {"V": 11.1, "Fe": 16.0, "Co": 16.2}}, "ground_state": {"method": "r²SCAN", "program": "our DFT code", "energy_above_hull_meV_per_atom": 4, "magnetic_order": "antiferromagnetic"}, "run_times": {"this_property": ["Our DFT code, r²SCAN single point with Bader charges (16 atoms, 432 k-points, spin-polarised): 32 s on 16 vCPUs (AMD EPYC)."]}}